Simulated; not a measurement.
{"formula": "Cs3NbF7", "space_group": "Cm", "property": "effective masses", "method": {"name": "r²SCAN without spin–orbit coupling or phonons, as the bare bands' conductivity masses, averaged over each edge's carriers at 300 K", "program": "The DFT code and BoltzTraP2 26.3.1"}, "notes": ["A carrier's mass is the harmonic mean over directions.", "The distance to the next band is the least at one k-point, among the states within 0.1 eV of the edge.", "A density-of-states mass is that of one band with both spins which would hold as many carriers.", "The moments are held in their order, which a real crystal may have lost at 300 K. Another order, even of nearly the same energy, can halve or double a heavy mass.", "Values are capped at 50 mₑ. A heavier mass is only rough, and the interpolation's noise can make it far too light.", "Coordinates of k are in the reciprocal axes of the conventional cell.", "The remaining notes are on the crystal's structure and ground state.", "r²SCAN can choose the wrong magnetic order, or give one to a crystal that really has none."], "caution": "Some of these results are doubtful; see the notes after them.", "values": {"electron_mass_mₑ": "over 50", "electron_masses_by_direction_mₑ": {"at 8° from the normal to the ab plane": "over 50", "along b": "over 50", "at 8° from a": "over 50"}, "electron_density_of_states_mass_mₑ": 17, "effective_density_of_conduction_states_at_300_K_per_cm3": 1.8e+21, "conduction_bottom_at": "zone-boundary point k = (0, 1, 0)", "distance_to_the_next_conduction_band_of_its_spin_eV": 0.92, "distance_to_the_conduction_bottom_of_the_other_spin_eV": 0.56, "hole_mass_mₑ": "over 50", "hole_masses_by_direction_mₑ": {"along b": 43, "along [10−1]": "over 50", "at 15° from [101]": "over 50"}, "hole_density_of_states_mass_mₑ": 15, "effective_density_of_valence_states_at_300_K_per_cm3": 1.5e+21, "valence_top_at": "zone-boundary point k = (0.5, 0.5, −0.5)", "distance_to_the_next_valence_band_of_its_spin_eV": "over 3", "distance_to_the_valence_top_of_the_other_spin_eV": "over 3"}, "structure": {"cell": {"a": 9.135, "b": 8.948, "c": 7.25, "beta": 123.81}, "sites": [["Cs", "2a", 0, 0, 0], ["Cs", "4b", 0.0054, 0.2615, 0.4962], ["Nb", "2a", 0.4594, 0, 0.9631], ["F", "2a", 0.186, 0, 0.7612], ["F", "2a", 0.3703, 0, 0.1662], ["F", "2a", 0.618, 0, 0.8471], ["F", "4b", 0.1341, 0.3489, 0.1885], ["F", "4b", 0.3879, 0.201, 0.7953]], "relaxed_in": "r²SCAN", "starting_structure": "a calculated one from the Alexandria database"}, "ground_state": {"method": "r²SCAN", "program": "dft", "energy_above_hull_meV_per_atom": 27, "magnetic_order": "ferromagnetic", "kind_of_order_is_decided_in_this_method": false}, "notes_on_the_results": {"notes": ["Electrons, whose edge lies at the zone-boundary point k = (0, 1, 0): 77 mₑ at 8° from the normal to the ab plane, 130 along b and 370 at 8° from a, with a harmonic mean of 130. Their density-of-states mass, that of one band with both spins which would hold as many carriers as all their valleys do, is 17.5 mₑ. At the edge's own wavevector, the next band of its spin lies 1.53 eV higher. Among the states within 0.1 eV of the edge, that vertical distance falls to about 0.92 eV. The other spin's edge lies about 0.56 eV higher.", "Holes, whose edge lies at the zone-boundary point k = (0.5, 0.5, −0.5): 42.9 mₑ along b, 66 along [10−1] and 160 at 15° from [101], with a harmonic mean of 67. Their density-of-states mass, that of one band with both spins which would hold as many carriers as all their valleys do, is 15.4 mₑ. At the edge's own wavevector, the next band of its spin lies 4.95 eV lower. Among the states within 0.1 eV of the edge, that vertical distance falls to about 4.90 eV. The other spin's edge lies about 4.92 eV lower.", "The gap of these bands, 0.61 eV, is well under HSE06's, 2.18, so their edges may be other states than the real ones, or have other shapes.", "The remaining notes are on the crystal's structure and ground state.", "The magnetic order is undecided, since the lowest states are too close to rank with confidence.", "Without a U, the gap in r²SCAN of a compound with moments on an open d shell can be several times too narrow."], "on_the_method": {"known_error": "We have no test on magnets or on bands as narrow as its electrons' and holes', whose masses depend strongly on the functional, and whose real carriers often hop as small polarons."}}, "run_times": {"this_property": ["r²SCAN single point with band energies, 4 runs (11 atoms, 180 k-points, spin-polarised): from 15 s (bands at 72 k-points) to 42 s (bands at 320 k-points) on 16 vCPUs, summing to 1.9 min.", "BoltzTraP2, band interpolation and Boltzmann transport (11 atoms, 2 bands, 72 irreducible k-points): 2 s on 4 vCPUs (Intel Xeon).", "Together these used 31 vCPU-minutes."]}}